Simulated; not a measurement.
{"formula": "MnFeSiO4", "space_group": "Pnma", "property": "Bader charges", "method": {"name": "r²SCAN+U (U = 1.7 eV on Mn and 2.5 eV on Fe), with Bader's analysis of the density", "program": "our DFT code", "known_error": "In our tests on over 100 crystals, our DFT code's and VASP's mean charges of an element differed by 0.01 e in the median, and by about 0.3 e at most, in perchlorates, where our DFT code's match a calculation with all the electrons."}, "notes": ["A Bader charge is not an oxidation state: in a salt it's usually smaller, and in an alloy it also counts how the atoms share the space.", "Our own script averages the atoms' charges, and gives any maximum of the density on a bond between two like atoms of a non-metal or metalloid to those atoms.", "The remaining notes are on the crystal's structure and ground state.", "In our tests on oxides, the gap in r²SCAN with a U missed measured ones by 0.5 eV on average, and was about as often too wide as too narrow.", "r²SCAN+U can choose the wrong magnetic order, or give one to a crystal that really has none."], "structure": {"cell": {"a": 10.641, "b": 6.154, "c": 4.861}, "sites": [["Mn", "4c", 0.2202, 0.25, 0.4914], ["Fe", "4a", 0, 0, 0], ["Si", "4c", 0.4062, 0.25, 0.9271], ["O", "4c", 0.0478, 0.25, 0.7141], ["O", "4c", 0.4111, 0.25, 0.2622], ["O", "8d", 0.1617, 0.5383, 0.2879]], "relaxed_in": "r²SCAN+U (U = 1.7 eV on Mn and 2.5 eV on Fe)", "starting_structure": "a calculated one from the Open Quantum Materials Database"}, "values": {"mean_charges_e": {"Mn": 1.57, "Fe": 1.48, "Si": 3.29, "O": -1.59}, "mean_basin_volumes_Å3": {"Mn": 10.4, "Fe": 10.1, "Si": 2.9, "O": 14.1}}, "ground_state": {"method": "r²SCAN+U", "program": "our DFT code", "energy_above_hull_meV_per_atom": 0, "magnetic_order": "antiferromagnetic"}, "run_times": {"this_property": ["Our DFT code, r²SCAN+U single point with Bader charges (28 atoms, 120 k-points, spin-polarised): 78 s on 16 vCPUs (Intel Xeon)."]}}